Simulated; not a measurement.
{"formula": "Sr3Fe2(SeO3)6", "space_group": "R-3c", "property": "phonon spectrum", "method": {"name": "harmonic phonons by finite displacements in r²SCAN+U", "program": "The DFT code for the forces and phonopy 4.13 for the interpolation, with our own scripts for the force constants and sums", "known_error": "In our tests of r²SCAN on magnetic insulators, mostly with a U, the highest optical frequency at Γ, without any longitudinal shift, was typically 1% from the measured one and at worst 35% (17 crystals), and the entropy, which lacks the spins' part, up to 22% too low (4)."}, "notes": ["The force constants are from frozen waves at 4 distinct wavevectors, on a superlattice that is at least 17 Å across.", "The LO–TO splitting is from Born charges and ε∞ found by perturbation theory with PBEsol+U, on the crystal as relaxed in PBEsol+U, with a U of 3.5 eV on Fe, so the longitudinal modes and the highest frequency are less sure than the rest.", "The optical frequencies at Γ are without the shift of the longitudinal modes.", "The sums over the modes are given whether or not the crystal survives to each temperature, and leave out anharmonicity, thermal expansion and the spins' part.", "The forces are those of its calculated ferrimagnetic order at 0 K.", "An instability between the calculated wavevectors could be missed, as could a weak one to a uniform strain.", "The Debye temperature is that of a Debye spectrum with the same mean frequency, and can lie far from the usual one, which rests on the sound waves.", "The dispersion's lines are in the reciprocal axes of the conventional cell, and run from Γ up to the wave that doubles the primitive cell. A point with * is interpolated, which is least sure for the lowest branches, and can make a real mode imaginary. At ζ = 0 the longitudinal modes have their shift for that direction. Only the lowest and the highest modes are listed, and … stands for the rest.", "Wavevectors q are in the reciprocal axes of the conventional cell.", "The remaining notes are on the crystal's structure and ground state.", "In our tests on oxides, the gap in r²SCAN with a U missed measured ones by 0.5 eV on average, and was about as often too wide as too narrow.", "r²SCAN+U can choose the wrong magnetic order, or give one to a crystal that really has none."], "values": {"has_imaginary_modes": false, "highest_frequency_cm-1": 866, "optical_frequencies_at_gamma_cm-1": [55, 55, 63, 67, 67, 74, 74, 79, 82, 82, 88, 88, 88, 96, 96, 102, 104, 104, 104, 104, 108, 109, 112, 114, 114, 117, 117, 125, 125, 128, 128, 130, 135, 138, 138, 138, 138, 140, 145, 147, 148, 148, 152, 153, 153, 158, 158, 158, 160, 160, 163, 168, 168, 172, 173, 175, 175, 189, 189, 189, 193, 193, 195, 195, 195, 208, 208, 209, 214, 214, 214, 217, 217, 218, 235, 235, 237, 239, 253, 253, 253, 255, 255, 268, 269, 269, 272, 272, 277, 277, 291, 291, 293, 293, 294, 298, 308, 311, 318, 334, 344, 344, 345, 345, 364, 396, 398, 398, 399, 399, 399, 406, 406, 407, 407, 428, 428, 429, 429, 446, 449, 454, 456, 481, 481, 494, 494, 496, 498, 498, 505, 510, 510, 511, 527, 637, 637, 638, 638, 644, 655, 655, 656, 656, 685, 709, 709, 724, 724, 726, 726, 731, 732, 741, 741, 754, 757, 797, 803, 840, 840, 841, 841, 846, 846, 849, 849, 852, 858, 861, 863], "highest_longitudinal_frequency_at_gamma_cm-1": 866, "frequencies_at_zone_boundary_cm-1": {"q = (0, 0, 3/2)": [34, 34, 34, 34, 43, 43, 76, 76, 76, 76, 81, 81, 82, 82, 82, 82, 99, 99, 99, 99, 107, 107, 110, 110, 112, 112, 112, 112, 118, 118, 118, 118, 133, 133, 133, 133, 138, 138, 140, 140, 145, 145, 145, 145, 149, 149, 154, 154, 159, 159, 159, 159, 165, 165, 171, 171, 171, 171, 173, 173, 191, 191, 191, 191, 193, 193, 201, 201, 201, 201, 210, 210, 216, 216, 216, 216, 226, 226, 242, 242, 242, 242, 250, 250, 264, 264, 264, 264, 275, 275, 275, 275, 292, 292, 292, 292, 293, 293, 301, 301, 316, 316, 344, 344, 344, 344, 364, 364, 398, 398, 399, 399, 399, 399, 406, 406, 406, 406, 428, 428, 428, 428, 449, 449, 455, 455, 486, 486, 486, 486, 506, 506, 506, 506, 508, 508, 525, 525, 638, 638, 638, 638, 655, 655, 655, 655, 686, 686, 713, 713, 713, 713, 734, 734, 736, 736, 736, 736, 756, 756, 800, 800, 841, 841, 841, 841, 848, 848, 848, 848, 859, 859, 866, 866], "q = (0, 1/2, 1)": [36, 49, 59, 61, 62, 64, 67, 70, 71, 75, 79, 82, 84, 86, 88, 92, 92, 92, 96, 98, 99, 101, 104, 105, 107, 110, 110, 112, 114, 118, 118, 123, 131, 132, 135, 135, 135, 135, 138, 139, 139, 140, 146, 146, 150, 151, 153, 154, 156, 156, 160, 163, 165, 167, 169, 169, 175, 176, 177, 179, 179, 183, 195, 195, 196, 198, 201, 202, 202, 207, 208, 210, 213, 216, 220, 223, 224, 233, 236, 242, 245, 247, 250, 250, 254, 261, 262, 263, 267, 269, 274, 277, 279, 287, 292, 295, 296, 296, 304, 308, 312, 313, 336, 344, 348, 350, 351, 352, 396, 397, 397, 399, 400, 400, 408, 409, 410, 412, 428, 432, 434, 438, 447, 447, 459, 464, 480, 485, 486, 494, 495, 499, 501, 502, 508, 515, 518, 522, 635, 636, 642, 644, 645, 646, 665, 665, 687, 691, 707, 708, 708, 711, 735, 738, 738, 747, 750, 757, 757, 759, 800, 802, 841, 843, 844, 844, 846, 848, 848, 852, 855, 859, 859, 862], "q = (1/2, 0, 1/2)": [48, 48, 51, 51, 61, 61, 72, 72, 74, 74, 81, 81, 85, 85, 89, 89, 94, 94, 96, 96, 101, 101, 104, 104, 107, 107, 112, 112, 115, 115, 121, 121, 133, 133, 135, 135, 136, 136, 138, 138, 140, 140, 143, 143, 152, 152, 152, 152, 158, 158, 162, 162, 166, 166, 169, 169, 176, 176, 178, 178, 180, 180, 195, 195, 198, 198, 202, 202, 204, 204, 207, 207, 217, 217, 221, 221, 227, 227, 242, 242, 243, 243, 249, 249, 258, 258, 266, 266, 268, 268, 274, 274, 287, 287, 290, 290, 295, 295, 306, 306, 315, 315, 338, 338, 344, 344, 356, 356, 396, 396, 398, 398, 401, 401, 409, 409, 410, 410, 431, 431, 436, 436, 446, 446, 461, 461, 484, 484, 487, 487, 494, 494, 509, 509, 512, 512, 517, 517, 636, 636, 642, 642, 646, 646, 665, 665, 689, 689, 706, 706, 711, 711, 733, 733, 746, 746, 752, 752, 759, 759, 802, 802, 842, 842, 844, 844, 848, 848, 850, 850, 856, 856, 861, 861]}, "dispersion_cm-1": {"(ζ, 0, 0)": {"ζ = 0": [0, 0, 0, 55, 55, 63, 67, 68, 74, 74, 79, 82, 82, 88, 88, 88, 96, 96, 102, 104, 104, "…", 852, 858, 858, 861, 863], "ζ = 3/4*": [26, 32, 38, 57, 64, 65, 68, 70, 74, 77, 79, 79, 81, 81, 88, "…", 850, 857, 858, 862, 863], "ζ = 3/2": [36, 49, 59, 61, 62, 64, 67, 70, 71, 75, 79, 81, 84, 86, 88, "…", 848, 852, 855, 859, 859, 862]}, "(ζ, ζ, 0)": {"ζ = 0": [0, 0, 0, 55, 55, 63, 67, 68, 74, 74, 79, 82, 82, 88, 88, 88, 96, 96, 102, 104, 104, "…", 852, 858, 858, 861, 863], "ζ = 1/3*": [46, 46, 58, 58, 62, 64, 70, 72, 74, 75, 77, 79, 80, 83, 89, "…", 849, 849, 857, 857, 861, 861], "ζ = 1/2": [36, 49, 59, 61, 62, 64, 67, 70, 71, 75, 79, 81, 84, 86, 88, "…", 848, 852, 855, 859, 859, 862]}, "(0, 0, ζ)": {"ζ = 0": [0, 0, 0, 55, 55, 63, 67, 67, 74, 74, 79, 82, 82, 88, 88, 89, 96, 96, 102, 104, 104, 104, 104, 108, 109, "…", 849, 849, 858, 861, 863, 866], "ζ = 3/4*": [18, 18, 23, 48, 48, 58, 71, 71, 76, 76, 79, 81, 81, 86, 86, 86, 97, 97, 101, 101, 104, 108, 108, 109, "…", 849, 849, 858, 860, 864, 866], "ζ = 3/2": [34, 34, 34, 34, 43, 43, 76, 76, 76, 76, 81, 81, 82, 82, 82, 82, 99, 99, 99, 99, 107, 107, 110, 110, 112, 112, 112, 112, 118, 118, 118, 118, 133, 133, 133, 133, 138, 138, 140, 140, 145, 145, 145, 145, 149, 149, "…", 800, 800, 841, 841, 841, 841, 848, 848, 848, 848, 859, 859, 865, 865]}}, "density_of_states": {"bin_width_cm-1": 50, "percent_of_modes": [2, 10, 14, 13, 10, 8, 5, 4, 6, 4, 4, 0, 3, 2, 5, 2, 5, 3]}, "mean_frequency_cm-1": 346, "mean_frequency_by_element_cm-1": {"Sr": 128, "Fe": 244, "Se": 254, "O": 424}, "debye_temperature_of_the_mean_frequency_K": 664, "widest_gap_cm-1": 108, "branch_groups": [{"branches": 102, "range_cm-1": [0, 323], "kinetic_energy_percent": {"O": 46, "Se": 26, "Sr": 18, "Fe": 10}}, {"branches": 6, "range_cm-1": [334, 365], "kinetic_energy_percent": {"O": 79, "Se": 17}}, {"branches": 10, "range_cm-1": [396, 412], "kinetic_energy_percent": {"O": 91}}, {"branches": 8, "range_cm-1": [428, 464], "kinetic_energy_percent": {"O": 88}}, {"branches": 12, "range_cm-1": [480, 527], "kinetic_energy_percent": {"O": 82, "Se": 15}}, {"branches": 8, "range_cm-1": [635, 666], "kinetic_energy_percent": {"O": 83, "Se": 16}}, {"branches": 2, "range_cm-1": [684, 694], "kinetic_energy_percent": {"O": 84, "Se": 15}}, {"branches": 12, "range_cm-1": [704, 768], "kinetic_energy_percent": {"O": 85, "Se": 14}}, {"branches": 2, "range_cm-1": [797, 803], "kinetic_energy_percent": {"O": 89, "Se": 11}}, {"branches": 12, "range_cm-1": [840, 866], "kinetic_energy_percent": {"O": 86, "Se": 14}}], "zero_point_energy_meV_per_atom": 64.3, "vibrational_free_energy_meV_per_atom": {"50 K": 64, "100 K": 62, "200 K": 50, "298 K": 31, "600 K": -65, "1000 K": -247}, "vibrational_entropy_J_per_K_mol_atoms": {"50 K": 2.0, "100 K": 6.6, "200 K": 15.5, "298 K": 22.5, "600 K": 37.4, "1000 K": 49.6}, "isochoric_heat_capacity_J_per_K_mol_atoms": {"50 K": 4.1, "100 K": 9.6, "200 K": 15.9, "298 K": 19.2, "600 K": 23.0, "1000 K": 24.2}, "isochoric_specific_heat_at_298_K_J_per_g_K": 0.491, "mean_on_site_force_constant_N_per_m": {"Sr": 101, "Fe": 235, "Se": 550, "O": 224}, "rms_displacement_along_one_axis_at_298_K_Å": {"Sr": 0.097, "Fe": 0.085, "Se": 0.092, "O": 0.11}, "rms_displacement_along_one_axis_at_0_K_Å": {"Sr": 0.042, "Fe": 0.041, "Se": 0.04, "O": 0.062}, "rms_displacement_by_axis_at_298_K_Å": {"Sr": {"c": 0.109, "perpendicular to c": 0.091}, "Fe": {"c": 0.094, "perpendicular to c": 0.08}, "Se": {"c": 0.094, "perpendicular to c": 0.091}, "O": {"c": 0.126, "perpendicular to c": 0.101}}}, "structure": {"cell": {"a": 8.823, "c": 39.382}, "sites": [["Sr", "18e", 0.4124, 0, 0.25], ["Fe", "6a", 0, 0, 0.25], ["Fe", "6b", 0, 0, 0], ["Se", "36f", 0.0019, 0.2859, 0.8043], ["O", "36f", 0.0386, 0.1973, 0.0313], ["O", "36f", 0.0619, 0.2379, 0.3882], ["O", "36f", 0.0968, 0.2141, 0.2194]], "relaxed_in": "r²SCAN+U (U = 2.5 eV on Fe)", "starting_structure": "a calculated one from the Materials Project"}, "ground_state": {"method": "r²SCAN+U", "program": "dft", "energy_above_hull_meV_per_atom": 0, "magnetic_order": "ferrimagnetic"}, "notes_on_the_results": {"notes": ["The zone's boundary is listed only where a wave doubles the cell. The softest mode there has 42% of its kinetic energy on Se, 25% on O and 24% on Sr, and moves the atoms mostly perpendicular to c.", "The remaining notes are on the crystal's structure and ground state.", "Its opposed Fe moments are equal, as in an antiferromagnet, and it counts as ferrimagnetic only because no symmetry relates their sites."]}, "run_times": {"this_property": ["r²SCAN+U single point, 138 runs (spin-polarised): from 43 s (58 atoms, 32 k-points) to 5.0 min (116 atoms, 16 k-points) on 16 vCPUs, summing to 7.6 h.", "PBEsol+U single point, 2 runs (58 atoms, spin-polarised): 15 s (16 k-points) and 23 s (49 k-points) on 16 vCPUs (AMD EPYC).", "PBEsol+U relaxation (58 atoms, 16 k-points, spin-polarised, 6 steps): 28 s on 16 vCPUs (AMD EPYC).", "PBEsol+U single point with band energies, 2 runs (58 atoms, 49 k-points, spin-polarised): 51 s (bands at 20 k-points) and 55 s (bands at 27 k-points) on 16 vCPUs (AMD EPYC).", "PBEsol+U DFPT permittivity and Born charges with their ground state (58 atoms, 25 k-points, further k-points of its own for the field's response, spin-polarised): 3.5 min on 16 vCPUs (AMD EPYC).", "phonopy, phonon spectrum and thermal properties from given force constants (58 atoms): 39 s on 4 vCPUs (Intel Xeon).", "phonopy, phonon density of states from given force constants (58 atoms): 8 s on 4 vCPUs (Intel Xeon).", "phonopy, phonon dispersion from given force constants (58 atoms): 4 s on 4 vCPUs (Intel Xeon).", "Together these used 123 vCPU-hours."]}}